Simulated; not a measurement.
{"film": "amorphous La₂Hf₂O₇", "guest": "Cu", "method": "Plane-wave PAW DFT in our DFT code, at Γ, in fixed periodic cells with one added atom of the guest. Many starts were proposed by a learned potential, and r²SCAN found every structure here, with a cutoff of 330 eV, coarse grids and a held total spin. Energies are single points at those structures, with a free spin and the program's search for lower electronic states, in r²SCAN, r²SCAN+rVV10 and PBEsol at 570 eV, and in HSE06 and DD-PBE0 at 510 eV. (The cutoffs are smooth, and the program's warnings quote their upper ends, 10% higher.) Another method may prefer another site, spin or path than r²SCAN's. DD-PBE0 is PBE0 with 1/ε∞ of exact exchange, here 0.24. A full shell with a wide gap was tested for a magnetic state only in r²SCAN. There is no spin–orbit coupling, and no thermal or zero-point term. A cell's highest filled and lowest empty Kohn–Sham levels are given where they lie at the guest, shifted for its images, which can put them outside the gap.", "cells": "The film is modelled by 6 periodic cells, with no surface, which were chosen from 8 for a low energy and a wide gap. First the learned potential PET-MAD-S 1.6 quenched them from the melt at a median rate of about 80 K/ps, with springs to keep hot anions from pairing. r²SCAN, in an earlier build of our DFT code, then aged each by keeping whichever of over 100 local disturbances lowered it, and r²SCAN+rVV10 relaxed it to zero stress. This record uses 2 of them.", "check_against_measurements": "We found no measured energy of solution or charge level to check these against. Ten ions' bonds in silica, two silicate glasses and As₂Se₃ were a mean of 3.7% from those in X-ray absorption, and mostly too long, which missed our mark of 3%. The measured ions have compensating charges nearby, which these lack, and six are in a glass of another composition.", "known_errors": "Cells scatter by a median 0.14 eV, and in 10 trials another seed's first search moved the stablest energy by a mean of 0.15 eV (each about 6% of a typical one), and at worst by 0.65 eV. In cells four times as large, 9 energies at charge +1 moved by a mean of 0.02 eV (about 1%), 16 at +2 by 0.10 eV (2%), and 10 at higher charges by 0.25 eV (5%), and at worst by 0.53 eV. About a tenth of charged sites have a potential that is centred away from the guest, and can be further off. VASP's r²SCAN, at the same structures, differed from 21 energies of solution by a mean of 0.04 eV (1.5%). A search twice as hard found a site over 0.1 eV lower for 16 of 81 charges, and ended that much higher for 3. Real films have rarer and deeper sites, and other defects, than a few small cells do, and their density may differ.", "film_alone": {"atoms_in_a_cell": {"Hf": 20, "La": 20, "O": 70}, "density_g_per_cm3": 7.73, "r²SCAN_permittivity_at_Γ_as_a_median_of_three_cells": {"static": 21.91, "optical": 4.13}, "gap_at_Γ_eV": {"r²SCAN": 4.1, "r²SCAN+rVV10": 4.03, "PBEsol": 3.6, "HSE06": 5.19, "DD-PBE0": 5.84}}, "definitions": "An energy of solution is that of moving one atom from its own crystal (fcc Cu, relaxed in each semilocal method on a dense mesh), or from the vacuum, to the lowest site found in a cell. Any electrons go to or from the middle of that method's gap. A real contact sets another Fermi level, and each eV higher adds the charge × 1 eV, so a negative energy needn't mean that the metal dissolves. A charge is the whole cell's, and needn't be the guest's oxidation state. Its images are corrected by Kumagai and Oba's scheme. Charges from −1 to +2 were tried. A learned potential relaxed over 100 starts in a cell, in its voids and its bonds, and at each charge r²SCAN relaxed the lowest few and some others. In cell 1 r²SCAN also started from low sites found there for Ni and Li. In cell 2 r²SCAN also started from low sites found there for Mo, Co and Li. The guest replaces no atom, so a slow reaction with the film could end lower. A charge has values only if r²SCAN leaves no loose electron, hole or spin in the film in at least half of the cells, though the film's own bonds may take up or give a pair of electrons. A level under 0 or over the gap lies in a band. Two of the film's atoms count as bonded up to 0.33 Å over their covalent radii's sum, unless both are Si, Ge, B or P and they share two or more N, O or C neighbours. A bond is listed as broken or made only if their distance also changes by over 0.5 Å, and a metal's contacts with metals, Si or Ge aren't listed.", "stablest_charge_at_mid-gap": {"r²SCAN": "+1", "r²SCAN+rVV10": "+1", "PBEsol": "+1", "HSE06": "+1", "DD-PBE0": "+1"}, "its_mean_energy_of_solution_eV": {"from_its_crystal": {"r²SCAN": 0.8, "r²SCAN+rVV10": 0.65, "PBEsol": 0.85}, "from_the_free_atom": {"r²SCAN": -3.1, "r²SCAN+rVV10": -3.48, "PBEsol": -3.23, "HSE06": -2.47, "DD-PBE0": -2.51}}, "references'_moments_μB": {"the_free_atom": 1.0}, "mean_charge_levels_over_the_valence_edge_eV": {"r²SCAN": {"+2/+1": 1.16, "+1/−1": 3.09}, "r²SCAN+rVV10": {"+2/+1": 1.15, "+1/−1": 3.07}, "PBEsol": {"+2/+1": 0.71, "+1/−1": 2.74}, "HSE06": {"+2/+1": 1.91, "+1/−1": 3.84}, "DD-PBE0": {"+2/+1": 2.23, "+1/−1": 4.17}}, "methods_agree_on": {"the_stablest_charge": true, "the_sign_from_its_crystal": true, "the_sign_from_the_free_atom": true}, "by_charge": {"−1": {"mean_from_its_crystal_eV": {"r²SCAN": 2.88, "r²SCAN+rVV10": 2.77, "PBEsol": 2.73}, "mean_from_the_free_atom_eV": {"r²SCAN": -1.02, "r²SCAN+rVV10": -1.36, "PBEsol": -1.35, "HSE06": 0.02, "DD-PBE0": -0.01}, "r²SCAN_lowest_sites": {"cell 1": {"from_its_crystal_eV": 2.92, "charge_correction_in_that_eV": 0.09, "film's_bonds_changed": {"broken": {"Hf–O": 1}, "made": {"La–O": 1}}, "neighbours_Å": "O 2.20, Hf 2.80, La 3.00, La 3.28, La 3.54", "guest's_Bader_charge_e": -0.46, "cell's_moment_μB": 0, "highest_filled_level": {"over_the_film's_valence_edge_eV": 1.44, "share_on_the_guest": 0.46}, "lowest_empty_level": {"over_the_film's_valence_edge_eV": 4.0, "share_on_the_guest": 0.24}, "atoms_within_3.6_Å_of_the_guest_xyz": "O -1.82 -0.73 -1.00; Hf 2.66 0.85 -0.16; O -1.78 1.01 2.14; La 0.19 -0.95 -2.84; La -2.58 -1.08 1.38; O 1.91 2.46 0.63; O 2.97 -1.21 0.12; La 0.52 1.90 2.62; O 0.24 -2.71 1.84; O -1.82 2.62 -0.91; Hf -2.76 0.96 -1.87; O 2.41 1.33 -2.15; La 2.09 -1.56 2.39"}, "cell 2": {"from_its_crystal_eV": 2.84, "charge_correction_in_that_eV": 0.09, "film's_bonds_changed": {"broken": {"Hf–O": 1, "La–O": 1}, "made": {"La–O": 1}}, "neighbours_Å": "O 2.03, O 2.16, Hf 2.67, Hf 2.78, La 3.10", "guest's_Bader_charge_e": -0.36, "cell's_moment_μB": 0, "highest_filled_level": {"over_the_film's_valence_edge_eV": 1.75, "share_on_the_guest": 0.37}, "atoms_within_3.6_Å_of_the_guest_xyz": "O -1.02 -1.60 -0.73; O 1.19 0.19 -1.79; Hf 2.36 1.21 -0.33; Hf -0.80 1.77 1.99; O -0.76 -1.79 2.05; Hf -2.36 -1.27 0.89; Hf 0.00 -1.48 -2.55; O -1.44 2.65 0.16; La 1.54 -1.15 2.44; O -2.62 0.68 1.56; O 3.15 -0.38 0.66; La -0.33 2.07 -2.54; O 1.26 2.97 -0.72; O 0.69 0.94 3.13; O -1.42 -0.06 -3.05"}}}, "0": {"mean_from_its_crystal_eV": {"r²SCAN": 2.37, "r²SCAN+rVV10": 2.22, "PBEsol": 2.38}, "mean_from_the_free_atom_eV": {"r²SCAN": -1.53, "r²SCAN+rVV10": -1.91, "PBEsol": -1.7, "HSE06": -0.71, "DD-PBE0": -0.74}, "r²SCAN_lowest_sites": {"cell 1": {"from_its_crystal_eV": 2.42, "film's_bonds_changed": "none", "neighbours_Å": "O 2.00, O 2.02, La 3.04, La 3.37", "guest's_Bader_charge_e": 0.09, "cell's_moment_μB": 1.0, "guest's_Hirshfeld_moment_μB": 0.35, "highest_filled_level": {"over_the_film's_valence_edge_eV": 2.29, "share_on_the_guest": 0.46}, "lowest_empty_level": {"over_the_film's_valence_edge_eV": 3.53, "share_on_the_guest": 0.39}, "atoms_within_3.6_Å_of_the_guest_xyz": "O 1.07 -1.68 0.05; O 0.04 0.33 1.99; La -2.30 -0.07 1.93; O -2.89 -0.90 -0.23; La 2.70 1.41 0.04; O 1.32 2.30 -1.51; La -0.23 -2.58 -1.79; La 1.24 -1.59 2.48; La -0.87 2.81 -1.63; O -1.50 -0.86 -2.93; O 3.28 -0.60 1.21; O -1.17 -2.54 2.24"}, "cell 2": {"from_its_crystal_eV": 2.32, "film's_bonds_changed": {"made": {"La–O": 1}}, "neighbours_Å": "O 1.91, O 1.93, O 2.23, La 3.15", "guest's_Bader_charge_e": 0.66, "cell's_moment_μB": 1.0, "atoms_within_3.6_Å_of_the_guest_xyz": "O 0.20 -1.13 -1.52; O -1.14 0.92 1.25; O 1.55 -0.57 1.50; O 1.06 2.38 -0.63; O -2.71 0.54 -0.86; La -2.54 -1.11 1.05; La -1.20 1.19 -2.66; O -0.77 -2.26 2.08; La 2.29 -2.18 -0.21; La 2.68 1.49 0.83; Hf -2.50 2.22 0.39; O 1.87 0.76 -2.81; Hf 0.90 -1.72 3.00"}}}, "+1": {"mean_from_its_crystal_eV": {"r²SCAN": 0.8, "r²SCAN+rVV10": 0.65, "PBEsol": 0.85}, "mean_from_the_free_atom_eV": {"r²SCAN": -3.1, "r²SCAN+rVV10": -3.48, "PBEsol": -3.23, "HSE06": -2.47, "DD-PBE0": -2.51}, "r²SCAN_lowest_sites": {"cell 1": {"from_its_crystal_eV": 0.88, "charge_correction_in_that_eV": 0.07, "film's_bonds_changed": "none", "neighbours_Å": "O 1.84, O 1.86, O 2.08", "guest's_Bader_charge_e": 0.61, "cell's_moment_μB": 0, "highest_filled_level": {"over_the_film's_valence_edge_eV": 0.99, "share_on_the_guest": 0.62}, "atoms_within_3.6_Å_of_the_guest_xyz": "O -0.32 1.20 -1.36; O -0.35 -0.80 1.64; O 2.07 0.22 -0.09; Hf -0.45 -2.70 0.88; La -2.60 0.26 1.28; La 0.37 2.96 0.21; O -0.98 -2.61 -1.22; La 1.75 0.75 -2.48; O 1.79 -1.66 -2.12; O -3.07 -0.27 -1.00; O -0.92 2.05 2.39; O 1.57 -2.87 0.52; Hf 2.97 -1.69 -0.47; O 1.81 0.20 2.95; Hf -0.12 0.45 3.44; Hf 3.05 0.95 1.54"}, "cell 2": {"from_its_crystal_eV": 0.72, "charge_correction_in_that_eV": 0.01, "film's_bonds_changed": {"broken": {"Hf–O": 2, "La–O": 17}, "made": {"Hf–O": 1, "La–O": 18}}, "neighbours_Å": "O 1.84, O 1.85, La 3.29", "guest's_Bader_charge_e": 0.56, "cell's_moment_μB": 0, "highest_filled_level": {"over_the_film's_valence_edge_eV": 0.65, "share_on_the_guest": 0.7}, "atoms_within_3.6_Å_of_the_guest_xyz": "O -1.49 -0.89 -0.60; O 1.12 0.60 1.35; O 1.36 1.37 -1.91; Hf -2.36 -0.79 1.39; Hf 1.34 -1.24 2.22; O -0.64 -1.85 2.14; O -1.96 2.13 -1.25; O -2.06 1.14 2.11; O 3.03 -0.80 -0.70; La -0.66 3.18 0.52; Hf -0.46 2.11 -2.66; O 1.85 -2.80 1.05; O -0.94 0.25 -3.42"}}}, "+2": {"mean_from_its_crystal_eV": {"r²SCAN": 1.7, "r²SCAN+rVV10": 1.51, "PBEsol": 1.94}, "mean_from_the_free_atom_eV": {"r²SCAN": -2.2, "r²SCAN+rVV10": -2.62, "PBEsol": -2.14, "HSE06": -1.79, "DD-PBE0": -1.82}, "r²SCAN_lowest_sites": {"cell 1": {"from_its_crystal_eV": 1.68, "charge_correction_in_that_eV": 0.19, "film's_bonds_changed": {"broken": {"Hf–O": 1, "La–O": 1}, "made": {"La–O": 4}}, "neighbours_Å": "O 1.89, O 1.91, O 1.94, O 1.99", "guest's_Bader_charge_e": 1.07, "cell's_moment_μB": 1.0, "guest's_Hirshfeld_moment_μB": 0.61, "highest_filled_level": {"over_the_film's_valence_edge_eV": 0.3, "share_on_the_guest": 0.47}, "lowest_empty_level": {"over_the_film's_valence_edge_eV": 1.83, "share_on_the_guest": 0.59}, "atoms_within_3.6_Å_of_the_guest_xyz": "O -1.76 0.64 -0.23; O 0.83 -1.08 1.33; O 1.04 1.45 0.74; O -0.10 -1.22 -1.57; Hf 2.52 0.16 1.61; La 1.46 -2.62 -0.54; La -0.52 3.05 0.00; La -2.32 -0.74 -2.24; La -0.87 -1.71 2.87"}, "cell 2": {"from_its_crystal_eV": 1.71, "charge_correction_in_that_eV": 0.16, "film's_bonds_changed": {"broken": {"Hf–O": 2, "La–O": 18}, "made": {"Hf–O": 1, "La–O": 18}}, "neighbours_Å": "O 1.84, O 1.88, O 1.93, La 3.33", "guest's_Bader_charge_e": 1.02, "cell's_moment_μB": 1.0, "guest's_Hirshfeld_moment_μB": 0.6, "lowest_empty_level": {"over_the_film's_valence_edge_eV": 1.01, "share_on_the_guest": 0.58}, "atoms_within_3.6_Å_of_the_guest_xyz": "O -1.55 -0.98 0.11; O 0.73 0.34 1.70; O 1.02 1.05 -1.26; O 2.77 -1.01 -0.23; O -2.20 1.94 -0.76; Hf -0.75 1.99 -2.21; O -1.15 0.05 -2.89; Hf 1.07 -1.44 2.68; Hf 2.47 -0.24 -2.08; La -0.95 3.02 1.02; Hf -2.59 -0.93 1.94; O 1.47 -2.12 -2.24; O -0.89 -2.03 2.70"}}}}, "doubts": ["Some of these results are doubtful; see the notes after them."], "notes_on_the_results": {"doubts": ["At charge 0 in cell 2, in r²SCAN, r²SCAN+rVV10, PBEsol, HSE06 and DD-PBE0, an electron lies in the film, away from the guest."]}, "run_times": ["the guest's starting places, by geometry alone, 2 runs: 8 to 9 s each on 4 vCPUs (AMD EPYC).", "relaxations with a learned potential, and not DFT, 16 runs (111 atoms): 3 to 19 s each on one shared H100.", "relaxations at each charge, in r²SCAN at the searches' cutoff, in our DFT code, 2 runs (111 atoms): 1,643 to 2,306 s each on 16 vCPUs (Intel Xeon 6975P-C).", "relaxations at each charge, in r²SCAN at the searches' cutoff, in our DFT code, 8 runs (111 atoms): 225 to 1,137 s each on 4 vCPUs (AMD EPYC, Intel Xeon).", "single points in r²SCAN, then r²SCAN+rVV10, then PBEsol, with the search for lower states, in our DFT code, 10 runs (110 to 111 atoms): 318 to 1,320 s each on 8 vCPUs (AMD EPYC 9755, Intel Xeon).", "single points in HSE06, then DD-PBE0, with the search for lower states, in our DFT code, 9 runs (110 to 111 atoms): 18 to 46 s each on one H100.", "relaxations of the film with the guest taken out, in r²SCAN at the searches' cutoff, in our DFT code, 4 runs (110 atoms): 320 to 1,198 s each on 4 vCPUs (AMD EPYC, AMD EPYC 9755, Intel Xeon).", "single points in r²SCAN, with the search for lower states, in our DFT code, 4 runs (110 atoms): 184 to 463 s each on 8 vCPUs (AMD EPYC 9755, Intel Xeon).", "single points in HSE06, then DD-PBE0, with the search for lower states, in our DFT code (111 atoms): 433 s on 16 vCPUs (Intel Xeon).", "the free atom in r²SCAN, in our DFT code (1 atoms): 21 s on 8 vCPUs (AMD EPYC).", "the free atom in r²SCAN+rVV10, in our DFT code (1 atoms): 31 s on 8 vCPUs (AMD EPYC).", "the free atom in PBEsol, in our DFT code (1 atoms): 10 s on 8 vCPUs (AMD EPYC).", "the free atom in HSE06, in our DFT code (1 atoms): 35 s on 8 vCPUs (AMD EPYC).", "the free atom in DD-PBE0, in our DFT code (1 atoms): 29 s on 8 vCPUs (AMD EPYC).", "the guest's own crystal, relaxed in r²SCAN, in our DFT code (1 atoms): 8 s on 8 vCPUs (AMD EPYC).", "the guest's own crystal, relaxed in r²SCAN+rVV10, in our DFT code (1 atoms): 10 s on 8 vCPUs (AMD EPYC).", "the guest's own crystal, relaxed in PBEsol, in our DFT code (1 atoms): 7 s on 8 vCPUs (AMD EPYC)."]}